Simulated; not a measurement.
{"formula": "BaSrRu2Si2", "space_group": "P4mm", "property": "one free layer's structure and bands, and the energy to peel it off the crystal", "method": {"name": "r²SCAN+rVV10", "program": "dft", "known_error": "In our tests its exfoliation energies lay within the wide scatter of measurements for three crystals and 35% under the one measurement for a fourth, and of gapless layers only graphene has been compared, whose work function it put 0.3 eV too low."}, "notes": ["Those differ slightly, which adds to the error of any difference between the runs, and can by itself fail a check.", "The layer is polar, so its work functions are for its lower face and then its upper one, by the heights in its structure.", "The layer's values leave out spin–orbit coupling.", "The layer was relaxed with about 14 Å of vacuum between its images, keeping its symmetry, and wasn't tested for distortions or unstable vibrations. Its cell is converged to about 0.3% by its stress, with any steps made between relaxations in fixed cells.", "The space group and the ground state are the bulk crystal's, as are the sizes of the errors in the later notes, though their warnings about the method hold for the layer too."], "caution": "Some of these results are doubtful; see the notes after them.", "structure": {"free_layer": {"layer_group_in_its_standard_setting": "p4mm", "cell": {"a": 4.26, "b": 4.26, "gamma": 90.0}, "columns": ["element", "x", "y", "height_Å"], "atoms": [["Ba", 0.0, 0.0, 2.475], ["Sr", 0.5, 0.5, -2.475], ["Ru", 0.0, 0.5, -0.109], ["Ru", 0.5, 0.0, -0.109], ["Si", 0.0, 0.0, -1.156], ["Si", 0.5, 0.5, 0.962]], "relaxed_in": "r²SCAN+rVV10"}, "bulk_crystal": {"cell": {"a": 4.26, "c": 8.863}, "sites": [["Ba", "1a", 0, 0, 0], ["Sr", "1b", 0.5, 0.5, 0.4257], ["Ru", "2c", 0.5, 0, 0.6994], ["Si", "1a", 0, 0, 0.5844], ["Si", "1b", 0.5, 0.5, 0.8166]], "relaxed_in": "r²SCAN+rVV10", "starting_structure": "a calculated one from the Open Quantum Materials Database"}}, "values": {"exfoliation_energy_meV_per_Å2": 35.0, "exfoliation_energy_meV_per_atom": 106, "layer_band_gap_eV": 0.0, "layer_states_at_fermi_level_per_eV_per_atom": 0.27, "layer_band_overlap_eV": 0.23, "layer_work_function_eV": [2.73, 2.38], "layer_step_in_vacuum_level_eV": 0.35, "layer_magnetic_order": "none", "layer_thickness_between_outermost_nuclei_Å": 4.95, "layer_strain_when_freed_percent": 0.0, "layer_spacing_in_the_crystal_Å": 8.86, "shortest_contact_between_layers_Å": 4.83}, "ground_state": {"method": "r²SCAN+rVV10", "program": "dft", "energy_above_hull_meV_per_atom": 2, "magnetic_order": "none"}, "notes_on_the_results": {"notes": ["The layer's bands overlap only slightly, and the method makes gaps too narrow, so the real layer may have one.", "The shortest contact between the crystal's layers is Ba–Sr, which may be partly a chemical bond, unlike those in the van der Waals crystals of our tests."]}, "run_times": {"this_property": ["r²SCAN+rVV10 single point (6 atoms, 1,352 k-points): 45 s on 4 vCPUs (AMD EPYC).", "r²SCAN+rVV10 single point (6 atoms, 1,352 k-points): 25 s on 16 vCPUs (AMD EPYC).", "r²SCAN+rVV10 single point, 4 runs (6 atoms, 169 k-points, cell with vacuum): from 17 s to 2.2 min (spin-polarised) on 4 vCPUs (AMD EPYC), summing to 4.3 min.", "r²SCAN+rVV10 relaxation in a fixed cell, 2 runs (6 atoms, 169 k-points, cell with vacuum, 4 steps): 29 to 31 s each on 16 vCPUs (AMD EPYC).", "r²SCAN+rVV10 single point with band energies, 2 runs (6 atoms, 169 k-points, cell with vacuum): 15 s (bands at 100 k-points) and 25 s (bands at 241 k-points) on 16 vCPUs (AMD EPYC).", "r²SCAN+rVV10 single point with band energies (6 atoms, 169 k-points, bands at 27 k-points, cell with vacuum): 27 s on 4 vCPUs (AMD EPYC).", "Together these used 55 vCPU-minutes."]}}